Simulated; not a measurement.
{"formula": "Cr3.75Ta1.25Si3", "space_group": "I4/mcm", "property": "random alloy", "of": {"alloy": "(Cr1-xTax)5Si3", "x": 0.25}, "method": {"name": "r²SCAN on a special quasirandom cell of 64 atoms, at 0 K and without the entropy of mixing", "program": "The DFT code, and icet 4.0 for the arrangement", "known_error": "We have no test on such alloys, and in our tests on eight alloys of two metals, the mixing energy missed the measured or fitted one by 17 meV per atom on average, and by 48 in Cu–Au."}, "notes": ["In our tests on metals, r²SCAN made strong magnets' moments 14% too large on average, and gave moments to many that have no magnetic order, which can also shift a mixing energy.", "Spin–orbit coupling is left out, though it is strong on Ta, and can change or remove the moments, and with them the order and any gap.", "Ta is spread evenly over 2 kinds of site, though real atoms may prefer one.", "r²SCAN puts the magnetic metals Cr, Fe and Co too low in energy beside many of their compounds, so one that has been made can seem unstable, most of all where that element is among its competing phases. In our tests, the formation energies of CoSb, Co₂P, Zr₂Co, HfCo₂, FeGe, FeSi and Cr₃Si lay about 0.1 to 0.2 eV per atom above measured ones, but those of Pt's alloys with Cr or Fe (CrPt₃, FePt, FePt₃ and Fe₃Pt) lay about as far below."], "structure": {"cell": {"a": 9.452, "c": 4.791}, "sites": [[{"Cr": 0.75, "Ta": 0.25}, "4b", 0, 0.5, 0.25], [{"Cr": 0.75, "Ta": 0.25}, "16k", 0.0774, 0.2238, 0], ["Si", "4a", 0, 0, 0.25], ["Si", "8h", 0.1642, 0.6642, 0]], "relaxed_in": "r²SCAN", "starting_structure": "one between the relaxed Cr5Si3 and Ta5Si3, both begun in the structure of Cr5Si3, which is a measured one from the Crystallography Open Database"}, "values": {"mixing_energy_meV_per_atom": 49.1, "interaction_parameter_eV_per_shared_site": 0.419, "formation_energy_eV_per_atom": -0.247, "net_spin_moment_μB_per_atom": null, "mean_sizes_of_spin_moments_in_atomic_spheres_μB": {"Cr": 1.87, "Ta": 0.1}, "density_g_per_cm3": 7.84, "volume_Å3_per_atom": 13.37, "volume_above_vegards_law_percent": 2.6}, "ground_state": {"method": "r²SCAN", "program": "dft", "energy_above_hull_meV_per_atom": 86}, "notes_on_the_results": {"notes": ["Among measured and predicted phases the hull is of Cr5Si3 (P6_3/mcm), TaCrSi (Pnma) and Ta2Cr4Si5 (Ibam), and lies 37 meV per atom below the end members in this structure, from which the mixing energy is taken.", "The mixing energy takes the end members on the cell's own k-points, and would be 49.2 meV per atom with them on their usual meshes. In our tests on small cells of metals, the k-points left errors of up to 4 meV per atom in the mixing energy.", "The cell's spins were started in the antiferromagnetic order that was found for Cr5Si3. No other start was tried, so a lower state may exist, and a real alloy's spins may be disordered. The mixing energy is taken from each end member's own lowest state, which for Ta5Si3 has no moments.", "Of its spins, 2 of the 29 on Cr ended reversed.", "The cell's net moment of 0.05 μB per atom doesn't count as a value, since it depends on how this one arrangement shares the atoms between the two directions of spin.", "The structure is the supercell's average, in Cr5Si3's symmetry, and the atoms lie up to 0.30 Å from its sites. A learned potential took the relaxation's first steps, and DFT finished it.", "The formation energy is relative to antiferromagnetic bcc Cr, bcc Ta and diamond Si.", "The Cr₅Si₃ on the hull lies 29 meV per atom below a measured form, which is in space group I4/mcm (COD 1527284)."]}, "run_times": {"this_property": ["r²SCAN single point, 3 runs (16 atoms): from 9 s (320 k-points, light settings) to 18 s (45 k-points, spin-polarised) on 4 vCPUs, summing to 43 s.", "r²SCAN single point, 40 runs (spin-polarised): from 7 s (16 atoms, 256 k-points, light settings) to 82 s (16 atoms, 320 k-points, light settings) on 16 vCPUs, summing to 17 min.", "r²SCAN relaxation (16 atoms, 192 k-points, spin-polarised, 8 steps): 2.6 min on 4 vCPUs (Intel Xeon Platinum 8259CL).", "r²SCAN relaxation, 10 runs (16 atoms, spin-polarised): from 21 s (180 k-points, 8 steps) to 1.7 min (192 k-points, 7 steps) on 16 vCPUs (AMD EPYC), summing to 6.8 min.", "r²SCAN single point, 43 runs (16 atoms, 320 k-points, spin-polarised, light settings): 20 s to 17 min each on 16 vCPUs, summing to 3.7 h.", "r²SCAN single point, 11 runs (16 atoms, 320 k-points, spin-polarised, light settings): 4.5 to 13 min each on 32 vCPUs, summing to 69 min.", "r²SCAN single point, with its SCF unconverged, 11 runs (16 atoms, 320 k-points, spin-polarised, light settings): 6.9 to 12 min each on 16 vCPUs (AMD EPYC), summing to 1.7 h.", "r²SCAN single point with band energies (16 atoms, 540 k-points, bands at 314 k-points, spin-polarised): 54 s on 16 vCPUs (AMD EPYC).", "The learned potential PET-MAD, first guess at the structure, which DFT may not use (16 atoms): 8 s on 4 vCPUs (AMD EPYC).", "r²SCAN single point, 6 runs (16 atoms): from 11 s (180 k-points, light settings) to 20 s (180 k-points, spin-polarised, light settings) on 4 vCPUs (AMD EPYC), summing to 97 s.", "r²SCAN single point, 3 runs: from 35 s (16 atoms, 480 k-points) to 8.8 min (64 atoms, 120 k-points, spin-polarised) on 16 vCPUs (AMD EPYC), summing to 10 min.", "r²SCAN relaxation, 2 runs: 10 s (16 atoms, 160 k-points, 4 steps) and 10 min (64 atoms, 48 k-points, spin-polarised, 5 steps) on 16 vCPUs (AMD EPYC).", "r²SCAN relaxation (16 atoms, 45 k-points, 6 steps): 13 s on 4 vCPUs (AMD EPYC).", "r²SCAN single point with band energies (16 atoms, 180 k-points, bands at 129 k-points): 13 s on 16 vCPUs (AMD EPYC).", "The learned potential PET-OMat, relaxations of the shaken end members, with the choice of their supercell (64 atoms): 21 s on 4 vCPUs (AMD EPYC).", "icet and the learned potential PET-OMat, search for a special quasirandom structure, and its relaxation to start DFT from (64 atoms): 35 s on 4 vCPUs (AMD EPYC).", "r²SCAN relaxation, unconverged, 2 runs (64 atoms, 48 k-points, spin-polarised): 16 min (7 steps) and 34 min (6 steps) on 16 vCPUs (AMD EPYC).", "Together these used 149 vCPU-hours.", "Its runs, timed or not, include those on its pure end members."]}}